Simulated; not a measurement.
{"formula": "Li3Tl3CdBr8", "space_group": "R-3m", "property": "relaxed structure and formation energy", "method": {"name": "r²SCAN+rVV10", "program": "our DFT code"}, "notes": ["A learned potential took the relaxation's first steps, and DFT finished it. No distortion of lower symmetry was looked for, except any that an order of spins or orbitals brings, so the crystal may be unstable against one.", "The values with spin–orbit coupling rest on a further run, with no atom moved. All the others leave it out. In our tests on six compounds, our DFT code and VASP differed by 0.01 eV per atom on average in the coupling's effect on the formation energy.", "The hull is built from a list of measured and predicted phases of these elements, in the same method. Most of those were relaxed by a learned potential and then loosely by DFT, which in a few left the potential's cell as it was.", "Without spin–orbit coupling, which lowers free atoms of Tl, Pb, Bi and Po, the cohesive energy is too high.", "A label such as Br1 counts that element's sites, in the structure's order.", "The formation energy is relative to bcc Li, hcp Tl, hcp Cd and solid Br₂.", "Our list of phases has no other structure of this formula, so none was compared.", "Without spin–orbit coupling, the gap in r²SCAN+rVV10 of a halide of Tl or Pb is typically about 10% too narrow.", "With spin–orbit coupling a gap in r²SCAN+rVV10 is usually too narrow, so it needn't be nearer the real one than the gap without."], "structure": {"cell": {"a": 8.032, "c": 22.887}, "sites": [["Li", "9d", 0.5, 0, 0.5], ["Tl", "9e", 0.5, 0, 0], ["Cd", "3b", 0, 0, 0.5], ["Br", "6c", 0, 0, 0.2319], ["Br", "18h", 0.1648, 0.8352, 0.1004]], "relaxed_in": "r²SCAN+rVV10", "before_relaxation": {"source": "a calculated one from the Alexandria database", "space_group": "R-3m", "cell": {"a": 8.245, "c": 23.055}, "sites": [["Li", "9d", 0.5, 0, 0.5], ["Tl", "9e", 0.5, 0, 0], ["Cd", "3b", 0, 0, 0.5], ["Br", "6c", 0, 0, 0.2321], ["Br", "18h", 0.1659, 0.8341, 0.1008]]}}, "values": {"formation_energy_eV_per_atom": -1.25, "energy_above_hull_meV_per_atom": 44, "cohesive_energy_eV_per_atom": 2.92, "band_gap_eV": 2.29, "gap_is_direct": false, "least_direct_gap_eV": 3.07, "density_g_per_cm3": 5.4, "volume_Å3_per_atom": 28.42, "magnetic_order": "none", "formation_energy_with_spin_orbit_eV_per_atom": -1.214, "band_gap_with_spin_orbit_eV": 2.12, "least_direct_gap_with_spin_orbit_eV": 2.86, "dimensions_of_bonding": 3, "is_polar": false, "nearest_neighbours_Å": {"Li–Br": 2.76, "Cd–Br": 2.79, "Tl–Br": 3.27}, "neighbours": {"Li": "6 Br at 2.76 Å [LiBr₆ octahedron, angles 87 to 93°]", "Tl": "6 Br (4 at 3.27 and 2 at 3.28 Å) [TlBr₆ octahedron, angles 76 to 104°]", "Cd": "6 Br at 2.79 Å [CdBr₆ octahedron, angles 87 to 93°]", "Br1": "3 Li at 2.76 Å and 3 Tl at 3.28 Å", "Br2": "2 Li at 2.76 Å, 1 Cd at 2.79 Å and 2 Tl at 3.27 Å"}, "lowest_mixture_of_other_formulas": [{"formula": "Tl4CdBr6", "space_group": "P4/mnc", "share_of_atoms": 0.489, "formation_energy_eV_per_atom": -0.993, "structure_is_by_analogy": true}, {"formula": "LiBr", "space_group": "Fm-3m", "share_of_atoms": 0.4, "formation_energy_eV_per_atom": -1.736, "structure_is_from": "the Materials Project"}, {"formula": "TlCdBr3", "space_group": "Pnma", "share_of_atoms": 0.111, "formation_energy_eV_per_atom": -1.033, "structure_is_from": "the Materials Project"}], "energy_above_that_mixture_meV_per_atom": 44}, "notes_on_the_results": {"notes": ["Through its 6 Br, Li shares edges with 4 Li, 4 Tl and 2 Cd, and corners with 6 Tl. Through its 6 Br, Tl shares edges with 4 Li, 4 Tl and 2 Cd, and corners with 6 Li. Through its 6 Br, Cd shares edges with 6 Li and 6 Tl.", "No moments survive from a start with parallel spins.", "The band gap is indirect, from the zone-boundary point k = (0, 0, 1.5) to Γ. The least direct gap lies at the zone-boundary point k = (0, 0, 1.5). Here k is in the reciprocal axes of the conventional cell."], "on_the_method": {"known_error": "On compounds with a large volume per atom in our tests, it missed measured formation enthalpies by 0.06 eV per atom and volumes by 1.7% on average. Its competing phases and elements may have used any of our builds. Put on one zero, their energies agreed within 0.13 meV per atom in nine of ten, but about one magnetic run in fifty ended in another state."}}, "run_times": {"relaxation_and_ground_state": ["The learned potential PET-MAD, first guess at the structure, which DFT may not use (15 atoms): 14 s on 4 vCPUs (AMD EPYC).", "Our DFT code, r²SCAN+rVV10 single point, 2 runs (15 atoms): 8 s (16 k-points) and 24 s (25 k-points, spin-polarised) on 4 vCPUs (Intel Xeon).", "Our DFT code, r²SCAN+rVV10 relaxation, 2 runs (15 atoms): 11 s (25 k-points, 6 steps) and 15 s (108 k-points, 2 steps) on 16 vCPUs (Intel Xeon).", "Our DFT code, r²SCAN+rVV10 single point with band energies, 2 runs (15 atoms, 25 k-points): 4 s (bands at 36 k-points) and 7 s (bands at 24 k-points) on 16 vCPUs.", "Our DFT code, r²SCAN+rVV10+SOC single point with band energies, 2 runs (15 atoms, 16 k-points): 5 s (with a search for the band edges over many further k-points) and 15 s (bands at 10 k-points) on 16 vCPUs.", "Together these used 18 vCPU-minutes."]}}